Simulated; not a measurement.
{"formula": "Rh2S3", "space_group": "R-3c", "property": "lattice thermal conductivity", "of": {"temperature_K": 300}, "method": {"name": "the phonons' Boltzmann equation with three-phonon, four-phonon and isotope scattering, and wave-like tunnelling between branches, on forces from r²SCAN", "program": "The DFT code, phono3py 4.13 and FourPhonon 1.3, with our own scripts for the force constants", "known_error": "In our test of r²SCAN near 300 K on 44 crystals that are bonded in three dimensions, it lay typically 13% above single crystals' measured values and 50% above polycrystals', and one in ten was off by a factor of 2."}, "notes": ["The conductivity is a mean over directions, for the perfect lattice as it is at 0 K, whether or not that survives to this temperature.", "The force constants were fitted to the forces in 96 randomly displaced supercells, with Born charges found by perturbation theory with r²SCAN.", "The strongest bonds set the cubic forces' share, which says little of a loosely held atom.", "The carriers' medians are weighted by the heat that each mode carries, and that of the free path needn't be the product of the other two. These medians follow whichever modes still carry the heat, so more scattering can raise them.", "Branches are counted from the lowest at each wavevector.", "The phonons' mesh has 1,089 wavevectors, and a listed mode's share of the heat is that of all its equivalent wavevectors together. The modes nearest Γ also stand for the longer waves that the mesh misses, so their shares, and those of the lowest frequencies, depend on the mesh.", "Tunnelling between branches is in the conductivity, and is left out of the shares of the heat and of the medians.", "The grains' walls are taken to scatter every phonon. The values by axis within one grain include tunnelling.", "Wavevectors q are in the reciprocal axes of the conventional cell."], "structure": {"cell": {"a": 5.98, "c": 15.823}, "sites": [["Rh", "12c", 0, 0, 0.1502], ["S", "18e", 0.3003, 0, 0.25]], "relaxed_in": "r²SCAN", "starting_structure": "a calculated one from the Materials Project"}, "values": {"conductivity_W_per_m_K": 26, "conductivity_by_axis_W_per_m_K": {"a": 25, "b": 25, "c": 28}, "isotopically_pure_conductivity_W_per_m_K": 26, "conductivity_in_100_nm_grains_W_per_m_K": 12, "conductivity_by_axis_within_one_100_nm_grain_W_per_m_K": {"a": 12, "b": 12, "c": 12}, "frequency_below_which_heat_is_carried_in_100_nm_grains_cm-1": {"50%": 105, "90%": 171}, "percent_of_heat_by_the_lowest_three_branches_in_100_nm_grains": 71, "lattice_thermal_diffusivity_mm2_per_s": 12, "isochoric_heat_capacity_MJ_per_m3_K": 2.18, "heat_carriers": {"median_free_path_nm": 120, "median_speed_km_per_s": 3.3, "median_lifetime_ps": 31, "percent_of_heat_capacity_that_carries_half_the_heat": 1.7}, "frequency_below_which_heat_is_carried_cm-1": {"50%": 83, "90%": 144}, "percent_of_heat_by_frequency_cm-1": {"0 to 40": 19, "40 to 60": 10, "60 to 80": 18, "80 to 100": 15, "100 to 120": 15, "120 to 140": 12, "140 to 160": 4, "160 to 180": 3, "over 180": 4}, "percent_of_heat_by_branch": {"1": 35, "2": 20, "3": 30, "4": 5, "5": 3, "6": 1, "7 to 30": 7}, "modes_that_carry_the_most_heat": [{"branch": 3, "at": "q = (1/11, 0, 0)", "equivalent_wavevectors": 6, "frequency_cm-1": 38, "speed_km_per_s": 6.5, "lifetime_ps": 110, "percent_of_heat": 4.1}, {"branch": 3, "at": "q = (0, 0, 1/3)", "equivalent_wavevectors": 2, "frequency_cm-1": 40, "speed_km_per_s": 5.5, "lifetime_ps": 220, "percent_of_heat": 2.8}, {"branch": 1, "at": "q = (1/11, 0, 1/3)", "equivalent_wavevectors": 6, "frequency_cm-1": 28, "speed_km_per_s": 3.0, "lifetime_ps": 280, "percent_of_heat": 2.2}, {"branch": 1, "at": "q = (1/11, 0, 0)", "equivalent_wavevectors": 6, "frequency_cm-1": 21, "speed_km_per_s": 3.7, "lifetime_ps": 190, "percent_of_heat": 2.2}, {"branch": 1, "at": "q = (0, 1/11, 1/3)", "equivalent_wavevectors": 6, "frequency_cm-1": 28, "speed_km_per_s": 3.2, "lifetime_ps": 220, "percent_of_heat": 2.0}, {"branch": 3, "at": "q = (1/11, 0, 1/3)", "equivalent_wavevectors": 6, "frequency_cm-1": 59, "speed_km_per_s": 6.1, "lifetime_ps": 50, "percent_of_heat": 1.6}, {"branch": 3, "at": "q = (2/11, 1/11, 0)", "equivalent_wavevectors": 12, "frequency_cm-1": 97, "speed_km_per_s": 5.6, "lifetime_ps": 42, "percent_of_heat": 1.6}, {"branch": 3, "at": "q = (1/11, 1/11, 0)", "equivalent_wavevectors": 6, "frequency_cm-1": 65, "speed_km_per_s": 6.2, "lifetime_ps": 58, "percent_of_heat": 1.6}], "heat_capacity_weighted_anharmonic_linewidth_percent_of_frequency": 0.39, "cubic_forces_at_classical_thermal_displacements_percent_of_harmonic": 12, "four_phonon_percent_of_heat_carrying_phonons_scattering": 2, "tunnelling_percent_of_conductivity": 1}, "ground_state": {"method": "r²SCAN", "program": "dft", "energy_above_hull_meV_per_atom": 0, "magnetic_order": "none"}, "notes_on_the_results": {"notes": ["The conductivity would be 2% higher without four-phonon scattering, and 1% lower in the relaxation-time approximation.", "Our own correction for the longest sound waves, which phono3py's mesh samples poorly, gives 9% of the conductivity.", "By the fitted force constants, the lowest optical mode at Γ is 162 cm⁻¹, moving the atoms mostly along c, with 93% of its kinetic energy on Rh; and the lowest mode of the waves that double the cell, at q = (0, 1/2, 1), is 98 cm⁻¹, moving the atoms mostly along c, with 70% of its kinetic energy on Rh and 30% on S. A mode can be low because its atoms are heavy, so these shares needn't show which atom is held most loosely.", "A separate calculation of its harmonic spectrum, by frozen waves, found no imaginary mode at its own wavevectors.", "The remaining notes are on the crystal's structure and ground state.", "At its size, the gap in r²SCAN is typically 20 to 40% too narrow, by our tests, and can be under half the real one."]}, "run_times": {"this_property": ["Drawing of randomly displaced supercells: 1 s on 4 vCPUs (AMD EPYC).", "r²SCAN single point, 70 runs: from 7 s (50 atoms, 2×2×2 k-mesh) to 26 s (50 atoms, 3×3×3 k-mesh) on 16 vCPUs (AMD EPYC), summing to 13 min.", "r²SCAN single point, 30 runs: from 14 s (30 atoms, 12 k-points) to 24 s (30 atoms, 18 k-points) on 4 vCPUs (AMD EPYC), summing to 8.8 min.", "r²SCAN DFPT permittivity and Born charges with their ground state (10 atoms, 162 k-points, further k-points of its own for the field's response): 22 s on 16 vCPUs (AMD EPYC).", "phono3py and FourPhonon, phonon Boltzmann transport with three-phonon scattering and randomly sampled four-phonon processes, after a fit of force constants to given forces (10 atoms, 1,089 three-phonon q-points): 3.7 min on 16 vCPUs (AMD EPYC).", "Together these used 5.0 vCPU-hours."]}}